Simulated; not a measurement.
{"series": "Selective deposition: Mo(cht)(CO)₃ [tricarbonyl(cycloheptatriene)molybdenum], after each inhibitor, on two surfaces. The first is bare W(110), and the second is amorphous Si₃N₄ with 4.3 NH₂ and 4.3 NH per nm²", "what_changes": "the inhibitor", "about": "These values are gathered from the members' own records, and the series may have further members that aren't given here. A pair of members is compared in the methods that have both. The methods disagree on it if two put it in opposite orders, each by more than any stated margin, and it's otherwise too close to tell if one is within that margin. Signs are counted likewise. A percentage is null where the mean size is within the margin. Agreement between methods doesn't show that they're right.", "quantities": [{"quantity": "the inhibitor's binding energy on the first clean surface less that on the second, in eV, which is negative where the first binds it more strongly", "methods_and_checks": ["Plane-wave PAW DFT, on periodic slabs. Learned potentials quenched any glass and proposed the poses and paths, and r²SCAN+rVV10 refined the lowest, so it gives the structures, bond lengths and charges. The other functionals' energies are single points on those structures, with hybrids only where the slab has a gap. A lower pose or path may exist, and only a few sorts of first reaction were searched. This method's transition states missed our check against measurements: r²SCAN+rVV10 put 18 of 19, mostly of small molecules on silicon and metals, lower against the gas than experiments do, and was off by 0.38 eV on average (76% of their mean size, or 3.7 decades in a rate at 250 °C), and rev-vdW-DF2 by 0.30 eV (59%). A second check judged r²SCAN+rVV10's mean errors by pass marks that we fixed beforehand. Its measurements are mostly of small molecules, and its desorptions mostly of weakly bound ones, near 200 K. The 55 free-energy barriers to desorption from metals were 22% off, mostly too high, which passes, but is no better than guessing one value for all (rev-vdW-DF2 was 30% off, mostly too low, and misses). Without Au and Ag r²SCAN+rVV10's error is 32%, which would miss. The 31 on bare oxides and graphite were 18% off, which passes (rev-vdW-DF2 was 29% off, and misses). The 20 prefactors of desorption were 1.5 decades off, mostly too high, which only just passes, but is no better than guessing one value for all. The 16 free-energy barriers to a first reaction on metals were 26% off, mostly too low, which misses (rev-vdW-DF2 was 26% off, mostly too low, and misses). The 14 free-energy barriers to a layer's decomposition on metals were 51% off, mostly too high, which misses, and is no better than guessing one value for all (rev-vdW-DF2 was 50% off, and misses). The worst was four times too high, in a perfect layer that left its fragments no free site, and 3 more layers gave no value. The 10 chances that a precursor reacts at a collision were 4.2 decades off, too high in 8, which misses, and is no better than guessing one value for all (rev-vdW-DF2 was 4.0 decades off, too high in 8, and misses). About half of those references are our estimates from the dose that saturates a face, whereas the calculation is for its best site. The 12 chances that H₂ or CH₄ reacts at a collision with a metal were 1.6 decades off, too high in 12, which passes (rev-vdW-DF2 was 1.0 decades off, too high in 10, and passes). The 43 full layers' densities were 27% off, which misses. On metals the outcome was right for 42 of 43 molecules that react on heating, and 18 of 27 that leave whole, which misses. Another 5 of its slowest cases hadn't ended. No rate was checked for a precursor of Mo, Ru or Hf, on a native oxide, or for any precursor on a layer. These are calculated steps on ideal slabs, and no forecast of whether or where a film grows, even where the methods agree. A rule that we built on such steps called 22 of 50 published cases of selective deposition rightly (44%), where always saying “no selectivity” gets 25."], "members": [{"member": "AcOH [acetic acid]", "note": "Its binding on W(110) has these doubts. The bound molecule has a bond far longer than in the gas (C–O, by 21%), so it's only loosely called whole.", "r²SCAN+rVV10": -1.1, "rev-vdW-DF2": -0.89, "optB88-vdW": -0.79}, {"member": "BuSH [butanethiol]", "r²SCAN+rVV10": -1.39, "rev-vdW-DF2": -1.16, "optB88-vdW": -0.95}, {"member": "EtOH [ethanol]", "r²SCAN+rVV10": -0.26, "rev-vdW-DF2": -0.15, "optB88-vdW": -0.1}, {"member": "Hacac [acetylacetone (enol)]", "r²SCAN+rVV10": -2.4, "rev-vdW-DF2": -1.94, "optB88-vdW": -1.57}, {"member": "Si(nPr)(OMe)₃ [trimethoxy(propyl)silane]", "note": "Its binding on W(110) has these doubts. The bound molecule has a bond far longer than in the gas (Si–O, by 26%), so it's only loosely called whole.", "r²SCAN+rVV10": -1.49, "rev-vdW-DF2": -1.22, "optB88-vdW": -0.9}, {"member": "SiMe₂(NMe₂)₂ [bis(dimethylamino)dimethylsilane]", "r²SCAN+rVV10": -1.19, "rev-vdW-DF2": -0.94, "optB88-vdW": -0.69}, {"member": "SiMe₃(NMe₂) [(dimethylamino)trimethylsilane]", "r²SCAN+rVV10": -0.67, "rev-vdW-DF2": -0.47, "optB88-vdW": -0.28}, {"member": "aniline", "r²SCAN+rVV10": -2.79, "rev-vdW-DF2": -2.38, "optB88-vdW": -1.93}, {"member": "butanal", "r²SCAN+rVV10": -2.04, "rev-vdW-DF2": -1.73, "optB88-vdW": -1.46}, {"member": "hexyne [3-hexyne]", "r²SCAN+rVV10": -4.29, "rev-vdW-DF2": -3.79, "optB88-vdW": -3.41}, {"member": "pyridine", "r²SCAN+rVV10": -2.66, "rev-vdW-DF2": -2.26, "optB88-vdW": -1.87}], "agreement": {"margin": 0.05, "all methods": {"on_each_member's_sign": {"agree": 11, "disagree": 0}, "on_each_pair's_order": {"agree": 53, "disagree": 1, "too_close_to_tell": 1}}, "rev-vdW-DF2 against r²SCAN+rVV10": {"on_each_member's_sign": {"agree": 11, "disagree": 0}, "on_each_pair's_order": {"agree": 54, "disagree": 0, "too_close_to_tell": 1}, "mean_difference": 0.305, "mean_absolute_difference_as_percent_of_the_mean_size": 16.5, "mean_absolute_difference_in_changes_between_members_as_percent_of_their_mean_size": 11.0}, "optB88-vdW against r²SCAN+rVV10": {"on_each_member's_sign": {"agree": 11, "disagree": 0}, "on_each_pair's_order": {"agree": 53, "disagree": 1, "too_close_to_tell": 1}, "mean_difference": 0.575, "mean_absolute_difference_as_percent_of_the_mean_size": 31.2, "mean_absolute_difference_in_changes_between_members_as_percent_of_their_mean_size": 21.7}}}]}